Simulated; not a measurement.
{"formula": "CsBa(CO3)2", "space_group": "C2/c", "property": "Bader charges", "method": {"name": "r²SCAN, with Bader's analysis of the density", "program": "our DFT code", "known_error": "In our tests on over 100 crystals, our DFT code's and VASP's mean charges of an element differed by 0.01 e in the median, and by about 0.3 e at most, in perchlorates, where our DFT code's match a calculation with all the electrons."}, "notes": ["A Bader charge is not an oxidation state: in a salt it's usually smaller, and in an alloy it also counts how the atoms share the space.", "Our own script averages the atoms' charges, and gives any maximum of the density on a bond between two like atoms of a non-metal or metalloid to those atoms.", "Electrons between the atoms, as in an electride, count as an atom's unless the density has a maximum there.", "The remaining notes are on the crystal's structure and ground state.", "r²SCAN can give a metal moments that are too large, or that the real one lacks, and can choose the wrong order."], "caution": "The crystal's structure or ground state is in some doubt; see the notes after the results.", "values": {"mean_charges_e": {"Cs": 0.91, "Ba": 1.71, "C": 2.39, "O": -1.23}, "mean_basin_volumes_Å3": {"Cs": 36.4, "Ba": 25.5, "C": 3.4, "O": 18.2}}, "structure": {"cell": {"a": 9.608, "b": 10.697, "c": 7.842, "beta": 113.45}, "sites": [["Cs", "4e", 0, 0.1306, 0.25], ["Ba", "4e", 0, 0.6123, 0.25], ["C", "8f", 0.233, 0.3863, 0.2625], ["O", "8f", 0.1033, 0.3871, 0.1243], ["O", "8f", 0.1818, 0.2095, 0.7056], ["O", "8f", 0.2266, 0.0182, 0.6315]], "relaxed_in": "r²SCAN", "starting_structure": "a calculated one from the Alexandria database"}, "ground_state": {"method": "r²SCAN", "program": "our DFT code", "energy_above_hull_meV_per_atom": 68, "magnetic_order": "ferromagnetic", "kind_of_order_is_decided_in_this_method": false}, "notes_on_the_results": {"notes": ["The basins leave out 4% of the cell, where the density is under 0.001 electrons per bohr³.", "The remaining notes are on the crystal's structure and ground state.", "The crystal's carriers and moments are those of holes in its anions' p bands. A functional without exact exchange spreads such holes too far, and so can a hybrid on the same symmetric structure. A real crystal would probably trap them, on single anions or in bonds between two, and not be a magnetic metal."]}, "run_times": {"this_property": ["Our DFT code, r²SCAN single point with Bader charges (20 atoms, 245 k-points, spin-polarised): 1.9 min on 16 vCPUs (Intel Xeon)."]}}